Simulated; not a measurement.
{"formula": "Ca2Pd2In", "space_group": "Cmmm", "property": "relaxed structure and formation energy", "method": {"name": "r²SCAN", "program": "dft", "known_error": "On alloys and other crystals with few anions or none in our tests, it missed measured formation enthalpies by 0.05 eV per atom and volumes by 1.5% on average. Its competing phases and elements may have used any of our builds. Put on one zero, their energies agreed within 0.13 meV per atom in nine of ten, but about one magnetic run in fifty ended in another state."}, "notes": ["A learned potential took the relaxation's first steps, and DFT finished it. No distortion of lower symmetry was looked for, except any that an order of spins or orbitals brings, so the crystal may be unstable against one.", "The hull is built from a list of measured and predicted phases of these elements, in the same method. Most of those were relaxed by a learned potential and then loosely by DFT, which in a few left the potential's cell as it was.", "In our tests the cohesive energies of 22 transition metals missed by 0.4 eV per atom on average, and a compound carries its elements' errors in proportion.", "The states at the Fermi level are averaged over about 0.1 eV.", "The formation energy is relative to fcc Ca, fcc Pd (ferromagnetic in r²SCAN, unlike the real metal; the moments lower that metal by about 10 meV per Pd atom) and tetragonal In."], "values": {"formation_energy_eV_per_atom": -0.698, "energy_above_hull_meV_per_atom": 71, "cohesive_energy_eV_per_atom": 3.65, "band_gap_eV": 0.0, "states_at_fermi_level_per_eV_per_atom": 0.43, "unenhanced_sommerfeld_coefficient_mJ_per_K2_per_mol_of_atoms": 1.0, "density_g_per_cm3": 5.72, "volume_Å3_per_atom": 23.66, "magnetic_order": "none", "dimensions_of_bonding": 3, "is_polar": false, "nearest_neighbours_Å": {"Pd–In": 2.69, "Ca–Pd": 2.96}, "neighbours": {"Ca": "6 Pd (4 at 2.96 and 2 at 3.15 Å) and 4 In at 3.51 Å", "Pd": "1 In at 2.69 Å, 2 Pd at 2.75 Å and 6 Ca (4 at 2.96 and 2 at 3.15 Å)", "In": "2 Pd at 2.69 Å (180° apart) and 8 Ca at 3.51 Å"}, "shortest_distances_of_other_pairs_Å": {"Ca–Ca": 3.79, "In–In": 3.93}, "lowest_mixture_of_other_formulas": [{"formula": "Ca3Pd3In", "space_group": "Cmcm", "share_of_atoms": 0.7, "formation_energy_eV_per_atom": -0.719, "structure_is_from": "Alexandria"}, {"formula": "CaPdIn", "space_group": "Pnma", "share_of_atoms": 0.3, "formation_energy_eV_per_atom": -0.771, "structure_is_from": "the Materials Project"}], "energy_above_that_mixture_meV_per_atom": 36}, "structure": {"cell": {"a": 4.201, "b": 14.316, "c": 3.933}, "sites": [["Ca", "4i", 0, 0.1398, 0], ["Pd", "4j", 0, 0.312, 0.5], ["In", "2c", 0.5, 0, 0.5]], "relaxed_in": "r²SCAN", "before_relaxation": {"source": "a calculated one from the Alexandria database", "space_group": "Cmmm", "cell": {"a": 4.254, "b": 14.391, "c": 3.96}, "sites": [["Ca", "4i", 0, 0.1403, 0], ["Pd", "4j", 0, 0.312, 0.5], ["In", "2c", 0.5, 0, 0.5]]}}, "notes_on_the_results": {"notes": ["The crystal lies 71 meV per atom above another structure of this formula, one from the Materials Project in space group C2/c. That structure has a formation energy of −0.768 eV per atom and 23.0 Å³ per atom, and is listed with 10 atoms in its primitive cell. On its own mesh of k-points, that structure's gap is zero in r²SCAN. The Materials Project or the COD lists a sample in that space group.", "No lower state came from starting with parallel spins."]}, "run_times": {"relaxation_and_ground_state": ["The learned potential PET-MAD, first guess at the structure, which DFT may not use (5 atoms): 15 s on 4 vCPUs (AMD EPYC).", "r²SCAN single point, 5 runs (5 atoms): from 10 s (280 k-points, light settings) to 18 s (792 k-points) on 4 vCPUs (Intel Xeon), summing to 72 s.", "r²SCAN relaxation (5 atoms, 336 k-points, 6 steps): 19 s on 4 vCPUs (Intel Xeon).", "r²SCAN single point with band energies (5 atoms, 384 k-points, bands at 296 k-points): 19 s on 4 vCPUs (Intel Xeon).", "Together these used 8.3 vCPU-minutes."]}}